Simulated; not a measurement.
{"formula": "C13H12CuN2O8", "space_group": "P-1", "property": "magnetic ground state among collinear orders", "method": {"name": "r²SCAN+rVV10", "program": "dft", "known_error": "On insulators without a U in our tests, it told rightly whether a magnet has a net moment or is an antiferromagnet in 124 of 135, missed measured ordered moments by 0.4 μB on average, and gave an order to 9 of 22 that really have none. Its competing phases and elements may have used any of our builds. Put on one zero, their energies agreed within 0.13 meV per atom in nine of ten, but about one magnetic run in fifty ended in another state."}, "notes": ["The moments are spins alone, and a site's is that within a sphere whose radius is about 0.4 of its atom's shortest bond.", "A label such as N1 counts that element's sites, in the structure's order.", "r²SCAN binds monovalent Cu in oxides too weakly against divalent Cu and the metal, by about 0.1 eV for each Cu atom in our test against measurement. So it makes Cu₂O unstable against CuO and Cu, though the real one is stable.", "Without a U, the gap in r²SCAN+rVV10 of a compound with moments on an open d shell can be several times too narrow."], "caution": "Some of these results are doubtful; see the notes after them.", "structure": {"cell": {"a": 7.018, "b": 9.371, "c": 11.099, "alpha": 106.9, "beta": 91.2, "gamma": 103.48}, "sites": [["N", "2i", 0.1736, 0.1879, 0.485], ["N", "2i", 0.2954, 0.2794, 0.8374], ["H", "2i", 0.0315, 0.6648, 0.712], ["H", "2i", 0.009, 0.0954, 0.1316], ["H", "2i", 0.077, 0.3859, 0.516], ["H", "2i", 0.1468, 0.7632, 0.0104], ["H", "2i", 0.2445, 0.5393, 0.105], ["H", "2i", 0.2624, 0.9848, 0.4385], ["H", "2i", 0.3447, 0.5904, 0.6438], ["H", "2i", 0.3309, 0.6974, 0.3388], ["H", "2i", 0.3689, 0.3576, 0.1924], ["H", "2i", 0.4201, 0.7673, 0.671], ["H", "2i", 0.4048, 0.6491, 0.4529], ["H", "2i", 0.4374, 0.1204, 0.0454], ["Cu", "2i", 0.2772, 0.2467, 0.6608], ["C", "2i", 0.0323, 0.2552, 0.3181], ["C", "2i", 0.0551, 0.1219, 0.2311], ["C", "2i", 0.0924, 0.284, 0.4439], ["C", "2i", 0.136, 0.021, 0.2738], ["C", "2i", 0.1619, 0.875, 0.1867], ["C", "2i", 0.1936, 0.501, 0.839], ["C", "2i", 0.1948, 0.0584, 0.4018], ["C", "2i", 0.2545, 0.4051, 0.913], ["C", "2i", 0.2763, 0.4363, 0.0432], ["C", "2i", 0.345, 0.3333, 0.0908], ["C", "2i", 0.3557, 0.1771, 0.88], ["C", "2i", 0.3816, 0.0426, 0.7729], ["C", "2i", 0.3845, 0.2012, 0.0092], ["O", "2i", 0.13, 0.864, 0.0666], ["O", "2i", 0.148, 0.6221, 0.8917], ["O", "2i", 0.196, 0.4476, 0.7187], ["O", "2i", 0.2059, 0.7744, 0.223], ["O", "2i", 0.3435, 0.05, 0.6617], ["O", "2i", 0.4205, 0.6677, 0.6095], ["O", "2i", 0.4335, 0.9355, 0.7967], ["O", "2i", 0.4174, 0.6412, 0.3627]], "relaxed_in": "r²SCAN+rVV10", "starting_structure": "a measured one from the Crystallography Open Database"}, "values": {"magnetic_order": "antiferromagnetic", "kind_of_order_is_decided_in_this_method": false, "net_moment_μB_per_formula_unit": 0.0, "site_moments_μB": {"N1": [0.03, -0.03], "N2": [0.06, -0.06], "Cu": [0.65, -0.65], "O3": [0.06, -0.06], "O5": [0.07, -0.07]}, "list_of_orders": [{"order": "spins opposed in all of the Cu–Cu pairs at 5.54 Å, none at 6.44 Å, none at 6.96 Å and all at 7.77 Å", "energy_meV_per_magnetic_atom": -0.1}, {"order": "spins opposed in none of the Cu–Cu pairs at 5.54 Å, all at 6.44 Å, all at 6.96 Å and all at 7.77 Å", "energy_meV_per_magnetic_atom": -0.1}, {"order": "spins opposed in all of the Cu–Cu pairs at 5.54 Å, all at 6.44 Å, none at 6.96 Å and none at 7.77 Å", "energy_meV_per_magnetic_atom": -0.1}, {"order": "spins opposed in none of the Cu–Cu pairs at 5.54 Å, none at 6.44 Å, none at 6.96 Å and all at 7.77 Å", "energy_meV_per_magnetic_atom": -0.1}, {"order": "the ground state's order (spins opposed in all of the Cu–Cu pairs at 5.54 Å, all at 6.44 Å, all at 6.96 Å and all at 7.77 Å)", "energy_meV_per_magnetic_atom": -0.1}, {"order": "parallel spins", "energy_meV_per_magnetic_atom": 0}]}, "ground_state": {"method": "r²SCAN+rVV10", "program": "dft", "energy_above_hull_meV_per_atom": 181}, "notes_on_the_results": {"notes": ["By their coarse meshes of k-points, the list's energies can be several meV off.", "The lowest orders that were compared lie within 1 meV per magnetic atom of each other, so in this method the crystal would order only below about 10 K, if at all, unless other pairs of spins couple more strongly.", "Its volume ends 7% smaller than in the measured structure from which it began. The calculation leaves out thermal and zero-point expansion.", "The magnetic order is undecided, since the lowest states are too close to rank with confidence. One of them has a net moment of 1.0 μB per formula unit, and the values are for another. Spins are opposed in all of the Cu–Cu pairs at 5.54 Å and in all at 6.44 Å. The spins form alternating (010) layers, 4.4 Å apart.", "This is the lowest state found from 17 collinear starts. The list's distances and energies, per Cu, are from rougher runs with fewer k-points, on the structure relaxed from parallel spins. With the full k-points, and relaxed only where that promised a gain, this state lies 0.1 meV per Cu below parallel spins. Relaxing this order promised next to no gain, so its structure is the one to which the parallel start relaxed. The gap depends on the order: in r²SCAN+rVV10 and on the same k-points, another state, with a net moment of 1.0 μB per formula unit, has a gap that is 0.06 eV narrower. The list leaves out further states, from −0.1 up."]}}